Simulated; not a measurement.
{"formula": "MgGa2Se4", "space_group": "I-4", "property": "second-order optical susceptibility", "method": {"name": "r²SCAN perturbation theory to third order, for the electrons at low frequency with the ions held, on the structure from r²SCAN+rVV10", "program": "The DFT code, with our own scripts for the figures over directions", "known_error": "In our tests on 17 crystals with gaps over 1.5 eV in r²SCAN, a main entry was typically 15% from the one measured with infrared light and at worst 3 times it, in NaNO₂, and small entries were far rougher."}, "notes": ["The response has local fields but no excitons, and keeps r²SCAN's own gap, which is about 2.5 eV on its k-mesh, though a mesh can miss the band edges.", "d is half of χ⁽²⁾, in Voigt's notation with x, y and z along a, b and c. Symmetry, and Kleinman's at low frequency, gives the entries that aren't listed, and all change sign in the inverted crystal.", "A powder's d is Kurtz and Perry's root mean square over orientations, which ignores phase matching. The largest d is a size, without its sign.", "The remaining notes are on the crystal's structure and ground state.", "The gap in r²SCAN+rVV10 is typically 20 to 30% too narrow, by our tests."], "caution": "The crystal's structure or ground state is in some doubt; see the notes after the results.", "values": {"powder_d_pm_per_V": 21.1, "largest_d_with_pump_and_harmonic_polarised_alike_pm_per_V": 28.9, "light_polarised_for_that_d": "at θ = 55° from z and φ = −39° from x", "d_pm_per_V": {"d14": 24.4, "d31": -5.26}, "refractive_indices_for_light_polarised": {"across c": 2.409, "along c": 2.474}, "miller_ratio_pm_per_V": 0.178}, "structure": {"cell": {"a": 5.719, "c": 10.741}, "sites": [["Mg", "2a", 0, 0, 0], ["Ga", "2b", 0, 0, 0.5], ["Ga", "2c", 0, 0.5, 0.25], ["Se", "8g", 0.2308, 0.2445, 0.6357]], "relaxed_in": "r²SCAN+rVV10", "starting_structure": "a calculated one, made by putting other elements into a structure from the Materials Project or the Crystallography Open Database and relaxing it with the learned potential PET-OMat"}, "ground_state": {"method": "r²SCAN+rVV10", "program": "dft", "energy_above_hull_meV_per_atom": 0, "magnetic_order": "none"}, "notes_on_the_results": {"notes": ["Miller's ratio is the powder's d over the cube of the mean linear susceptibility. The run bounds its own numerical error at 0.01 pm/V in an entry of d.", "The remaining notes are on the crystal's structure and ground state.", "Learned potentials relaxed some other structures of this formula and put them higher, and DFT didn't calculate them, so one may still be lower."]}, "run_times": {"this_property": ["r²SCAN DFPT Raman tensors and χ⁽²⁾ with their ground state (7 atoms, 4×4×4 k-mesh, 9×9×9 k-mesh for the density and further k-points of its own for the field's response): 2.6 min on 16 vCPUs (AMD EPYC)."]}}